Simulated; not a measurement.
{"formula": "CrO(PO4)", "space_group": "Cc", "property": "band gap", "method": {"name": "HSE06, without phonons or spin–orbit coupling", "program": "dft", "known_error": "In our tests on 44 magnetic insulators of 3d metals, HSE06 missed the measured gap, mostly an edge of absorption, by 0.7 eV on average, and was usually too wide."}, "notes": ["Whether the gap is direct is judged in the zone of the magnetic cell, which is twice as large as the crystal's primitive cell and folds its bands.", "Excitations within a partly filled d shell can absorb light far below this gap.", "The remaining notes are on the crystal's structure and ground state.", "r²SCAN+U can choose the wrong magnetic order, or give one to a crystal that really has none."], "caution": "The crystal's structure or ground state is in some doubt; see the notes after the results.", "values": {"band_gap_eV": 3.45, "gap_type": "indirect", "least_direct_gap_eV": 3.49, "sizes_of_the_largest_moments_within_atomic_spheres_μB": {"Cr": 0.85, "O": 0.22}}, "structure": {"cell": {"a": 7.088, "b": 6.885, "c": 7.765, "beta": 100.59}, "sites": [["Cr", "4a", 0, 0.2072, 0], ["P", "4a", 0.2094, 0.4602, 0.7235], ["O", "4a", 0.0266, 0.424, 0.1466], ["O", "4a", 0.1308, 0.0506, 0.097], ["O", "4a", 0.1658, 0.3313, 0.8702], ["O", "4a", 0.2708, 0.335, 0.5798], ["O", "4a", 0.3748, 0.3958, 0.2876]], "relaxed_in": "r²SCAN+U (U = 1 eV on Cr)", "starting_structure": "a calculated one from the Alexandria database"}, "ground_state": {"method": "r²SCAN+U", "program": "dft", "energy_above_hull_meV_per_atom": 42, "band_gap_eV": 1.88, "magnetic_order": "antiferromagnetic"}, "notes_on_the_results": {"notes": ["The remaining notes are on the crystal's structure and ground state.", "Another structure of this formula, one from the Materials Project in space group P4/n, lies 15 meV per atom below the crystal."]}, "run_times": {"this_property": ["HSE06 single point with band energies (28 atoms, 3×3×3 k-mesh, bands at 10 k-points, spin-polarised): 92 s on 16 vCPUs (AMD EPYC)."]}}